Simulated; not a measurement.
{"formula": "TaCuSn2", "space_group": "P4/nmm", "property": "Mössbauer parameters", "of": {"nucleus": "119Sn"}, "method": {"name": "r²SCAN", "program": "dft", "known_error": "In our tests its isomer shifts missed 27 measured ones by 0.12 mm/s on average, and its splittings were typically a quarter off, and too large for tin(II)."}, "notes": ["The parameters are for atoms at rest. Velocities are for the γ ray of 23.87 keV. The splitting has the sign of eQVzz, for the excited level's tabulated quadrupole moment Q of −132 mb (Stone, IAEA, INDC(NDS)-0833, 2021). A site's number counts its element's sites in the structure's order.", "The isomer shift is against CaSnO₃ or SnO₂, from the density at the nucleus by a straight line that is fitted to the measured shifts of 27 sites. How well it ranks similar crystals hasn't been tested.", "Spin–orbit coupling is left out, which can move the gradients at and beside Ta and Sn. In our tests it moved some heavy elements' by next to nothing, and Bi's in Bi₂Se₃ by over half.", "The remaining notes are on the crystal's structure and ground state.", "r²SCAN puts grey tin, the reference for Sn, about 0.1 eV per atom too far below white tin, the metal (against the real difference in Mehl et al., arXiv:2010.07168). So a metal's formation energy can be about 0.1 eV too high for each Sn atom, as our fit to measured intermetallics also finds, with a wide scatter. That changes its energy above the hull only where elemental Sn is a competing phase."], "values": {"sites": {"Sn1": {"isomer_shift_mm_per_s": 1.72, "quadrupole_splitting_mm_per_s": 0.95, "Vzz_1e21_V_per_m2": -11.5, "asymmetry": 0, "Vzz_axis": "along c"}, "Sn2": {"isomer_shift_mm_per_s": 1.63, "quadrupole_splitting_mm_per_s": -1.13, "Vzz_1e21_V_per_m2": 13.6, "asymmetry": 0, "Vzz_axis": "along c"}}, "mean_isomer_shift_mm_per_s": 1.67}, "structure": {"origin_choice": 2, "cell": {"a": 4.054, "c": 9.03}, "sites": [["Ta", "2c", 0.25, 0.25, 0.2595], ["Cu", "2a", 0.75, 0.25, 0], ["Sn", "2b", 0.75, 0.25, 0.5], ["Sn", "2c", 0.25, 0.25, 0.8198]], "relaxed_in": "r²SCAN", "starting_structure": "a guess, made by putting other elements into a known structure and scaling its cell"}, "ground_state": {"method": "r²SCAN", "program": "dft", "energy_above_hull_meV_per_atom": 188, "magnetic_order": "none"}, "notes_on_the_results": {"notes": ["By Löwdin's projections, Sn1's valence shell holds 1.28 s and 2.72 p electrons, of which the p orbital along the axis of Vzz holds 1.04 electrons, and the two across it 0.84 each on average; Sn2's valence shell holds 1.39 s and 3.11 p electrons, of which the p orbital along the axis of Vzz holds 0.96 electrons, and the two across it 1.08 each on average. These counts move charge from anions to cations, so they compare only between sites with like neighbours, and to about 0.03 electron. In our tests an imbalance of under 0.2 electron followed the gradient poorly. In a few test crystals an s electron was worth about +3.6 mm/s of shift, and a p electron −0.4."]}, "run_times": {"this_property": ["r²SCAN single point with electric field gradients (8 atoms, 2,700 k-points): 15 s on 16 vCPUs (AMD EPYC).", "r²SCAN single point with electric field gradients (8 atoms, 1,210 k-points): 28 s on 4 vCPUs (AMD EPYC).", "r²SCAN single point (8 atoms, 576 k-points): 22 s on 4 vCPUs (AMD EPYC).", "Together these used 7.3 vCPU-minutes."]}}